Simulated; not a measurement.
{"series": "The asymmetric 70.5° tilt boundary about [110], (0 0 1)/(-2 2 1) in cubic conductors", "what_changes": "the conductor", "about": "These values are gathered from the members' own records, and the series may have further members that aren't given here. A pair of members is compared in the methods that have both. The methods disagree on it if two put it in opposite orders, each by more than any stated margin, and it's otherwise too close to tell if one is within that margin. Signs are counted likewise. A percentage is null where the mean size is within the margin. Agreement between methods doesn't show that they're right.", "quantities": [{"quantity": "the specific resistance at 300 K, in fΩ m²", "methods_and_checks": [{"for": ["Cu (fcc)", "Mo (bcc)"], "about": "Plane-wave DFT, of one flat boundary in a small repeat, which r²SCAN relaxed from learned potentials' proposals. A resistance is from the Landauer transmission, and leaves out the perfect crystals' ballistic one. This method missed its lab check. As a share of what measured polycrystals show for each boundary crossed, which is itself uncertain by up to twofold, the median resistance of three to five clean general boundaries was about 110% in Al, 30% in Cu and 30% in Ni. Against less certain measurements it was about 110% in Ag, 50% in Au and 90% in Mo. In Zn the search gave too few boundaries to compare. Earlier studies by this method missed too, as real boundaries in bulk metals resisted more than the calculated ones. These energies haven't been compared with measurements."}, {"for": ["NiAl (CsCl type)", "RuAl (CsCl type)"], "about": "Plane-wave DFT, of one flat boundary in a small repeat, which r²SCAN relaxed from learned potentials' proposals. A resistance is from the Landauer transmission, and leaves out the perfect crystals' ballistic one. We found no usable measurement of the resistance of a boundary or fault in such a compound. On elemental metals' clean boundaries this method missed its lab check, as in earlier studies, since real polycrystals resisted up to several times as much. These energies haven't been compared with measurements."}], "members": [{"member": "Cu (fcc)", "r²SCAN": 0.124, "PBEsol": 0.124, "LAK": 0.127}, {"member": "Mo (bcc)", "note": "In r²SCAN another form, within 0.01 J/m² of this one, resists 8% more.", "r²SCAN": 0.876, "PBEsol": 0.848, "LAK": 0.915}, {"member": "NiAl (CsCl type)", "r²SCAN": 0.73, "PBEsol": 0.693, "LAK": 0.773}, {"member": "RuAl (CsCl type)", "note": "Moments lower the cell by 0.03 eV in r²SCAN (with up to 0.6 μB). Not every method gains by them, so they may be a functional's error. The energy takes that state, unrelaxed, but the structure and the resistance are those of the higher state without spin.", "r²SCAN": 1.74, "PBEsol": 1.67, "LAK": 1.83}], "agreement": {"margin": 0.05, "all methods": {"on_each_member's_sign": {"agree": 4, "disagree": 0}, "on_each_pair's_order": {"agree": 6, "disagree": 0}}, "PBEsol against r²SCAN": {"on_each_member's_sign": {"agree": 4, "disagree": 0}, "on_each_pair's_order": {"agree": 6, "disagree": 0}, "mean_difference": -0.0338, "mean_absolute_difference_as_percent_of_the_mean_size": 3.9, "mean_absolute_difference_in_changes_between_members_as_percent_of_their_mean_size": 4.4}, "LAK against r²SCAN": {"on_each_member's_sign": {"agree": 4, "disagree": 0}, "on_each_pair's_order": {"agree": 6, "disagree": 0}, "mean_difference": 0.0438, "mean_absolute_difference_as_percent_of_the_mean_size": 5.0, "mean_absolute_difference_in_changes_between_members_as_percent_of_their_mean_size": 5.3}}}, {"quantity": "the energy, in J/m²", "methods_and_checks": [{"for": ["Cu (fcc)", "Mo (bcc)"], "about": "Plane-wave DFT, of one flat boundary in a small repeat, which r²SCAN relaxed from learned potentials' proposals. A resistance is from the Landauer transmission, and leaves out the perfect crystals' ballistic one. This method missed its lab check. As a share of what measured polycrystals show for each boundary crossed, which is itself uncertain by up to twofold, the median resistance of three to five clean general boundaries was about 110% in Al, 30% in Cu and 30% in Ni. Against less certain measurements it was about 110% in Ag, 50% in Au and 90% in Mo. In Zn the search gave too few boundaries to compare. Earlier studies by this method missed too, as real boundaries in bulk metals resisted more than the calculated ones. These energies haven't been compared with measurements."}, {"for": ["NiAl (CsCl type)", "RuAl (CsCl type)"], "about": "Plane-wave DFT, of one flat boundary in a small repeat, which r²SCAN relaxed from learned potentials' proposals. A resistance is from the Landauer transmission, and leaves out the perfect crystals' ballistic one. We found no usable measurement of the resistance of a boundary or fault in such a compound. On elemental metals' clean boundaries this method missed its lab check, as in earlier studies, since real polycrystals resisted up to several times as much. These energies haven't been compared with measurements."}], "members": [{"member": "Cu (fcc)", "r²SCAN": 0.64, "PBEsol": 0.66, "RPBE": 0.52}, {"member": "Mo (bcc)", "note": "In r²SCAN another form, within 0.01 J/m² of this one, resists 8% more.", "r²SCAN": 1.42, "PBEsol": 1.36, "RPBE": 1.25}, {"member": "NiAl (CsCl type)", "r²SCAN": 0.65, "PBEsol": 0.59, "RPBE": 0.53}, {"member": "RuAl (CsCl type)", "note": "Moments lower the cell by 0.03 eV in r²SCAN (with up to 0.6 μB). Not every method gains by them, so they may be a functional's error. The energy takes that state, unrelaxed, but the structure and the resistance are those of the higher state without spin.", "r²SCAN": 1.27, "PBEsol": 1.25, "RPBE": 1.14}], "agreement": {"margin": 0.03, "all methods": {"on_each_member's_sign": {"agree": 4, "disagree": 0}, "on_each_pair's_order": {"agree": 5, "disagree": 0, "too_close_to_tell": 1}}, "PBEsol against r²SCAN": {"on_each_member's_sign": {"agree": 4, "disagree": 0}, "on_each_pair's_order": {"agree": 5, "disagree": 0, "too_close_to_tell": 1}, "mean_difference": -0.03, "mean_absolute_difference_as_percent_of_the_mean_size": 4.0, "mean_absolute_difference_in_changes_between_members_as_percent_of_their_mean_size": 9.5}, "RPBE against r²SCAN": {"on_each_member's_sign": {"agree": 4, "disagree": 0}, "on_each_pair's_order": {"agree": 5, "disagree": 0, "too_close_to_tell": 1}, "mean_difference": -0.135, "mean_absolute_difference_as_percent_of_the_mean_size": 13.6, "mean_absolute_difference_in_changes_between_members_as_percent_of_their_mean_size": 5.4}}}]}